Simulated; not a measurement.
{"material": "amorphous Fe₇₁B₂₃C₆", "nominal_atomic_percent": {"B": 23.0, "C": 6.0, "Fe": 71.0}, "how_its_cells_were_made": "The learned potential PET-OMat-S 1.0 cooled 4 melts of about 100 atoms (starting temperature 2300 to 2500 K) at 63 to 68 K/ps, with its pressure corrected to DFT's, to 45% of their starting temperature, and then to 300 K in a few ps. VASP, in r²SCAN at one k-point, with collinear spin from a ferromagnetic start, then relaxed each glass's atoms and volume at 0 K. So fast a quench leaves more disorder than a real glass has, and the composition may really crystallise or unmix.", "cell": "Number 4 of 4. One cell's values scatter about the glass's.", "atoms_in_the_cell": {"B": 24, "C": 6, "Fe": 73}, "structure": {"method": "A learned potential's quench, relaxed in r²SCAN by VASP.", "cubic_cell_side_angstrom": 10.061, "positions_angstrom": {"B": [[0.32, 8.47, 5.61], [3.08, 1.3, 6.96], [6.59, 0.12, 6.97], [3.18, 8.06, 6.18], [4.62, 0.93, 3.17], [4.0, 9.01, 9.41], [7.14, 4.95, 3.05], [3.8, 2.41, 8.1], [4.0, 4.2, 4.03], [5.13, 1.86, 1.81], [1.3, 4.76, 8.3], [8.08, 7.23, 7.55], [2.05, 6.56, 1.17], [0.62, 5.71, 4.87], [8.98, 5.42, 0.95], [4.94, 6.29, 1.51], [5.92, 6.51, 5.42], [9.45, 1.41, 5.72], [1.35, 8.5, 2.49], [7.36, 5.76, 4.67], [7.17, 3.3, 6.89], [5.9, 7.44, 2.38], [0.8, 0.53, 9.68], [3.95, 9.47, 3.5]], "C": [[1.09, 9.42, 8.65], [2.34, 3.61, 1.6], [1.78, 1.8, 4.0], [5.3, 5.32, 8.07], [8.56, 1.53, 1.94], [9.81, 4.02, 3.24]], "Fe": [[1.62, 3.91, 3.94], [8.91, 6.86, 5.62], [1.09, 6.61, 9.29], [7.15, 5.43, 6.88], [8.57, 6.77, 9.5], [5.85, 9.42, 2.58], [2.6, 8.1, 8.2], [9.71, 8.13, 3.67], [3.87, 2.72, 0.2], [1.32, 4.44, 6.35], [8.99, 5.76, 3.24], [6.48, 2.65, 0.38], [8.16, 10.03, 3.45], [6.9, 1.83, 2.94], [6.57, 8.1, 6.51], [5.3, 0.76, 8.99], [3.32, 3.18, 5.93], [5.4, 5.86, 3.61], [9.55, 5.57, 7.61], [2.25, 8.5, 4.43], [9.57, 2.15, 3.6], [3.34, 4.76, 7.86], [4.66, 8.03, 4.76], [3.17, 5.94, 4.96], [7.74, 4.26, 9.17], [7.55, 1.67, 5.68], [10.0, 4.15, 9.69], [1.7, 2.66, 8.3], [1.22, 2.07, 5.86], [5.14, 4.93, 10.06], [9.34, 3.04, 7.45], [3.3, 0.78, 4.96], [3.27, 2.53, 2.83], [8.37, 3.62, 1.88], [9.7, 0.66, 7.7], [1.52, 6.53, 3.27], [9.52, 8.99, 9.82], [4.01, 0.27, 1.1], [1.47, 6.9, 6.38], [9.91, 8.15, 7.62], [2.8, 0.56, 8.91], [1.99, 8.85, 0.52], [1.62, 2.0, 0.78], [3.59, 7.78, 2.34], [8.48, 9.44, 5.88], [5.51, 3.88, 2.28], [7.44, 1.66, 8.28], [7.01, 5.93, 1.29], [7.06, 3.72, 4.65], [5.17, 4.55, 5.98], [9.98, 0.01, 1.8], [7.27, 0.38, 0.8], [9.27, 4.13, 5.26], [6.31, 6.85, 8.78], [5.29, 1.74, 6.65], [9.24, 1.86, 0.02], [7.16, 7.79, 4.03], [5.56, 3.44, 8.25], [5.14, 2.49, 4.4], [7.48, 9.12, 8.61], [0.56, 0.18, 4.45], [1.75, 9.68, 6.67], [3.33, 5.14, 2.22], [4.49, 9.42, 7.15], [0.74, 4.77, 1.77], [7.92, 8.17, 1.63], [4.55, 6.78, 7.04], [3.68, 6.9, 9.93], [2.21, 0.31, 2.67], [0.07, 7.24, 1.38], [2.38, 4.69, 10.04], [5.91, 0.02, 4.89], [5.63, 8.33, 0.43]]}}, "density": {"method": "The volume that VASP's r²SCAN gave after the learned potential's quench.", "known_error": "Against 31 measured amorphous metals it was 3% high on average, and its root-mean-square error in a change was 9%.", "g_per_cm3": 7.19}}